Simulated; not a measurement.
{"formula": "C4H7Cl3O", "space_group": "P2_1/c", "property": "effective masses", "method": {"name": "r²SCAN+rVV10 without spin–orbit coupling or phonons, as the bare bands' conductivity masses, averaged over each edge's carriers at 300 K", "program": "The DFT code and BoltzTraP2 26.3.1"}, "notes": ["A carrier's mass is the harmonic mean over directions.", "The distance to the next band is the least at one k-point, among the states within 0.1 eV of the edge.", "Values are capped at 50 mₑ. A heavier mass is only rough, and the interpolation's noise can make it far too light.", "Coordinates of k are in the reciprocal axes of the conventional cell.", "The remaining notes are on the crystal's structure and ground state.", "In a crystal of molecules, the gap in r²SCAN+rVV10 was typically 35 to 45% narrower than by G₀W₀ in our tests."], "caution": "Some of these results are doubtful; see the notes after them.", "values": {"electron_mass_mₑ": 1.7, "electron_masses_by_direction_mₑ": {"at 8° from the normal to the bc plane": 1.1, "at 8° from c": 1.3, "along b": 8.4}, "electron_density_of_states_mass_mₑ": 3.1, "effective_density_of_conduction_states_at_300_K_per_cm3": 1.4e+20, "conduction_bottom_at": "near k = (0.32, 0.01, −0.33)", "distance_to_the_next_conduction_band_eV": 0.0, "hole_mass_mₑ": 6.2, "hole_masses_by_direction_mₑ": {"at 13° from a": 2.4, "at 13° from the normal to the ab plane": 14, "along b": "over 50"}, "hole_density_of_states_mass_mₑ": 7.8, "effective_density_of_valence_states_at_300_K_per_cm3": 5.5e+20, "valence_top_at": "Γ", "distance_to_the_next_valence_band_eV": 0.0}, "structure": {"cell": {"a": 5.769, "b": 13.119, "c": 11.258, "beta": 119.79}, "sites": [["C", "4e", 0.1204, 0.1874, 0.0557], ["C", "4e", 0.1005, 0.0117, 0.7701], ["C", "4e", 0.1381, 0.5094, 0.8716], ["C", "4e", 0.3699, 0.0116, 0.7804], ["H", "4e", 0.1073, 0.1049, 0.0479], ["H", "4e", 0.1277, 0.5722, 0.9328], ["H", "4e", 0.1364, 0.0615, 0.4224], ["H", "4e", 0.322, 0.5143, 0.8674], ["H", "4e", 0.3891, 0.5569, 0.2302], ["H", "4e", 0.387, 0.0769, 0.7249], ["H", "4e", 0.5292, 0.014, 0.8867], ["O", "4e", 0.0752, 0.0127, 0.8714], ["Cl", "4e", 0.1402, 0.2236, 0.212], ["Cl", "4e", 0.1707, 0.7381, 0.5856], ["Cl", "4e", 0.4099, 0.2271, 0.0517]], "relaxed_in": "r²SCAN+rVV10", "starting_structure": "a measured one from the Crystallography Open Database"}, "ground_state": {"method": "r²SCAN+rVV10", "program": "dft", "energy_above_hull_meV_per_atom": 195, "magnetic_order": "none"}, "notes_on_the_results": {"notes": ["Holes, whose edge lies at Γ: 2.44 mₑ at 13° from a, 14.4 at 13° from the normal to the ab plane and 300 along b, with a harmonic mean of 6.22. Their density-of-states mass, with all bands and valleys, is 7.81 mₑ. At the edge's own wavevector, the next band lies 0.02 eV lower. Among the states within 0.1 eV of the edge, that vertical distance falls to zero.", "The remaining notes are on the crystal's structure and ground state.", "Its volume ends 8% smaller than in the measured structure from which it began. The calculation leaves out thermal and zero-point expansion."], "on_the_method": {"known_error": "We have no test on crystals of molecules or on bands as narrow as its holes', whose masses depend strongly on the functional, and whose real carriers often hop as small polarons."}}, "run_times": {"this_property": ["r²SCAN+rVV10 single point with band energies, 7 runs (60 atoms, 16 k-points): from 12 s (bands at 1 k-point) to 63 s (bands at 212 k-points) on 16 vCPUs, summing to 3.7 min.", "BoltzTraP2, band interpolation and Boltzmann transport (60 atoms, 8 bands, 498 irreducible k-points): 17 s on 4 vCPUs (Intel Xeon).", "Together these used 60 vCPU-minutes."]}}